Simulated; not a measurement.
{"formula": "K5La4Si4O16F", "space_group": "I-4", "property": "shifts of the vibrations at Γ with pressure", "method": {"name": "harmonic modes at Γ, from force constants by perturbation theory in r²SCAN, in cells with 2% less and more volume, with the shape and atoms relaxed", "program": "The DFT code, with our own scripts for the modes and their slopes", "known_error": "In our tests on 14 insulators without moments, half of 62 measured slopes, all under 10 cm⁻¹ per GPa, were met within 0.4, and nine in ten within 1.1."}, "notes": ["A Grüneisen parameter is −d ln ν/d ln V, and a slope is that times the frequency over the bulk modulus, both at zero pressure and 0 K.", "In our tests, two codes' Grüneisen parameters differed by up to 0.15 for lines above 170 cm⁻¹, and mostly by up to 0.4 for those from 90 to 150, and none under 90 was compared. For a line near 90 cm⁻¹ that pressure softens fast, they were −5.9 and −4.4.", "Polar modes are taken at their transverse frequencies.", "The remaining notes are on the crystal's structure and ground state.", "The gap in r²SCAN is typically 20 to 30% too narrow, by our tests."], "structure": {"cell": {"a": 12.515, "c": 5.537}, "sites": [["K", "2a", 0, 0, 0], ["K", "8g", 0.0928, 0.3971, 0.4996], ["La", "8g", 0.1179, 0.8147, 0.5141], ["Si", "8g", 0.1035, 0.2456, 0.0078], ["O", "8g", 0.0364, 0.2062, 0.245], ["O", "8g", 0.0494, 0.199, 0.7608], ["O", "8g", 0.1149, 0.3758, 0.9963], ["O", "8g", 0.1995, 0.7752, 0.9549], ["F", "2b", 0, 0, 0.5]], "relaxed_in": "r²SCAN", "starting_structure": "a calculated one from the Materials Project"}, "values": {"highest_mode_slope_cm-1_per_GPa": 7.0, "highest_mode_gruneisen_parameter": 0.68, "least_gruneisen_parameter_of_modes_from_50_cm-1": -3.5, "modes": [{"frequency_cm-1": 79, "symmetry": "A", "allowed_in": "Raman", "gruneisen_parameter": -3.5, "slope_cm-1_per_GPa": -3.0, "kinetic_energy_and_motion": "La 70%, O 27%"}, {"frequency_cm-1": 87, "symmetry": "E", "allowed_in": "Raman and infrared", "gruneisen_parameter": 0.1, "slope_cm-1_per_GPa": 0.1, "kinetic_energy_and_motion": "La 84%"}, {"frequency_cm-1": 95, "symmetry": "B", "allowed_in": "Raman and infrared", "gruneisen_parameter": 2.0, "slope_cm-1_per_GPa": 2.1, "kinetic_energy_and_motion": "La 69%, O 19%"}, {"frequency_cm-1": 107, "symmetry": "A", "allowed_in": "Raman", "gruneisen_parameter": 0.7, "slope_cm-1_per_GPa": 0.8, "kinetic_energy_and_motion": "La 81%"}, {"frequency_cm-1": 113, "symmetry": "E", "allowed_in": "Raman and infrared", "gruneisen_parameter": 2.5, "slope_cm-1_per_GPa": 3.1, "kinetic_energy_and_motion": "K 42%, La 39%"}, {"frequency_cm-1": 115, "symmetry": "A", "allowed_in": "Raman", "gruneisen_parameter": 1.5, "slope_cm-1_per_GPa": 1.9, "kinetic_energy_and_motion": "O 58%, La 16%, K 16%"}, {"frequency_cm-1": 116, "symmetry": "B", "allowed_in": "Raman and infrared", "gruneisen_parameter": 1.7, "slope_cm-1_per_GPa": 2.1, "kinetic_energy_and_motion": "K 48%, La 28%, O 21%"}, {"frequency_cm-1": 123, "symmetry": "E", "allowed_in": "Raman and infrared", "gruneisen_parameter": 0.9, "slope_cm-1_per_GPa": 1.3, "kinetic_energy_and_motion": "K 74%, O 15%"}, {"frequency_cm-1": 131, "symmetry": "A", "allowed_in": "Raman", "gruneisen_parameter": 2.1, "slope_cm-1_per_GPa": 3.0, "kinetic_energy_and_motion": "K 90%"}, {"frequency_cm-1": 135, "symmetry": "B", "allowed_in": "Raman and infrared", "gruneisen_parameter": 1.2, "slope_cm-1_per_GPa": 1.8, "kinetic_energy_and_motion": "K 51%, O 42%"}, {"frequency_cm-1": 137, "symmetry": "B", "allowed_in": "Raman and infrared", "gruneisen_parameter": 2.0, "slope_cm-1_per_GPa": 3.0, "kinetic_energy_and_motion": "K 57%, La 33%"}, {"frequency_cm-1": 138, "symmetry": "E", "allowed_in": "Raman and infrared", "gruneisen_parameter": 2.1, "slope_cm-1_per_GPa": 3.1, "kinetic_energy_and_motion": "K 59%, La 22%"}, {"frequency_cm-1": 148, "symmetry": "B", "allowed_in": "Raman and infrared", "gruneisen_parameter": 1.4, "slope_cm-1_per_GPa": 2.3, "kinetic_energy_and_motion": "K 76%"}, {"frequency_cm-1": 150, "symmetry": "A", "allowed_in": "Raman", "gruneisen_parameter": 1.6, "slope_cm-1_per_GPa": 2.6, "kinetic_energy_and_motion": "La 55%, O 20%, K 19%"}, {"frequency_cm-1": 151, "symmetry": "E", "allowed_in": "Raman and infrared", "gruneisen_parameter": 2.3, "slope_cm-1_per_GPa": 3.8, "kinetic_energy_and_motion": "K 67%, O 16%"}, {"frequency_cm-1": 157, "symmetry": "A", "allowed_in": "Raman", "gruneisen_parameter": 0.7, "slope_cm-1_per_GPa": 1.1, "kinetic_energy_and_motion": "K 39%, La 30%, O 28%"}, {"frequency_cm-1": 159, "symmetry": "B", "allowed_in": "Raman and infrared", "gruneisen_parameter": 1.0, "slope_cm-1_per_GPa": 1.7, "kinetic_energy_and_motion": "K 58%, O 29%"}, {"frequency_cm-1": 160, "symmetry": "E", "allowed_in": "Raman and infrared", "gruneisen_parameter": 2.2, "slope_cm-1_per_GPa": 3.9, "kinetic_energy_and_motion": "K 73%"}, {"frequency_cm-1": 170, "symmetry": "A", "allowed_in": "Raman", "gruneisen_parameter": 0.46, "slope_cm-1_per_GPa": 0.8, "kinetic_energy_and_motion": "O 72%, K 19%; turns SiO₄ groups"}, {"frequency_cm-1": 174, "symmetry": "B", "allowed_in": "Raman and infrared", "gruneisen_parameter": 0.45, "slope_cm-1_per_GPa": 0.8, "kinetic_energy_and_motion": "O 56%, F 25%, K 17%"}, {"frequency_cm-1": 179, "symmetry": "E", "allowed_in": "Raman and infrared", "gruneisen_parameter": 0.12, "slope_cm-1_per_GPa": 0.2, "kinetic_energy_and_motion": "O 86%; turns SiO₄ groups"}, {"frequency_cm-1": 187, "symmetry": "A", "allowed_in": "Raman", "gruneisen_parameter": 0.92, "slope_cm-1_per_GPa": 1.9, "kinetic_energy_and_motion": "K 59%, O 24%"}, {"frequency_cm-1": 188, "symmetry": "E", "allowed_in": "Raman and infrared", "gruneisen_parameter": 2.55, "slope_cm-1_per_GPa": 5.2, "kinetic_energy_and_motion": "O 40%, La 34%; stretches La–O"}, {"frequency_cm-1": 190, "symmetry": "B", "allowed_in": "Raman and infrared", "gruneisen_parameter": 1.74, "slope_cm-1_per_GPa": 3.6, "kinetic_energy_and_motion": "K 43%, O 31%, La 18%"}, {"frequency_cm-1": 203, "symmetry": "E", "allowed_in": "Raman and infrared", "gruneisen_parameter": 2.57, "slope_cm-1_per_GPa": 5.7, "kinetic_energy_and_motion": "O 51%, K 26%"}, {"frequency_cm-1": 203, "symmetry": "A", "allowed_in": "Raman", "gruneisen_parameter": 1.82, "slope_cm-1_per_GPa": 4.0, "kinetic_energy_and_motion": "O 54%, Si 24%, K 20%; shifts SiO₄ groups"}, {"frequency_cm-1": 208, "symmetry": "B", "allowed_in": "Raman and infrared", "gruneisen_parameter": 1.06, "slope_cm-1_per_GPa": 2.4, "kinetic_energy_and_motion": "La 55%, O 24%"}, {"frequency_cm-1": 212, "symmetry": "E", "allowed_in": "Raman and infrared", "gruneisen_parameter": 1.63, "slope_cm-1_per_GPa": 3.8, "kinetic_energy_and_motion": "O 66%, K 15%; shifts SiO₄ groups"}, {"frequency_cm-1": 213, "symmetry": "A", "allowed_in": "Raman", "gruneisen_parameter": 1.88, "slope_cm-1_per_GPa": 4.3, "kinetic_energy_and_motion": "O 67%, K 18%"}, {"frequency_cm-1": 216, "symmetry": "B", "allowed_in": "Raman and infrared", "gruneisen_parameter": 2.72, "slope_cm-1_per_GPa": 6.4, "kinetic_energy_and_motion": "O 81%; turns SiO₄ groups"}, {"frequency_cm-1": 226, "symmetry": "E", "allowed_in": "Raman and infrared", "gruneisen_parameter": 2.02, "slope_cm-1_per_GPa": 5.0, "kinetic_energy_and_motion": "O 58%, Si 18%; stretches La–O"}, {"frequency_cm-1": 229, "symmetry": "B", "allowed_in": "Raman and infrared", "gruneisen_parameter": 1.17, "slope_cm-1_per_GPa": 2.9, "kinetic_energy_and_motion": "O 48%, F 36%"}, {"frequency_cm-1": 230, "symmetry": "A", "allowed_in": "Raman", "gruneisen_parameter": 2.77, "slope_cm-1_per_GPa": 6.9, "kinetic_energy_and_motion": "O 52%, La 18%, Si 18%; shifts SiO₄ groups"}, {"frequency_cm-1": 234, "symmetry": "A", "allowed_in": "Raman", "gruneisen_parameter": 2.14, "slope_cm-1_per_GPa": 5.4, "kinetic_energy_and_motion": "O 94%; turns SiO₄ groups"}, {"frequency_cm-1": 238, "symmetry": "E", "allowed_in": "Raman and infrared", "gruneisen_parameter": 1.06, "slope_cm-1_per_GPa": 2.8, "kinetic_energy_and_motion": "O 87%; turns SiO₄ groups"}, {"frequency_cm-1": 240, "symmetry": "B", "allowed_in": "Raman and infrared", "gruneisen_parameter": 1.35, "slope_cm-1_per_GPa": 3.5, "kinetic_energy_and_motion": "O 61%, F 27%"}, {"frequency_cm-1": 259, "symmetry": "E", "allowed_in": "Raman and infrared", "gruneisen_parameter": 1.12, "slope_cm-1_per_GPa": 3.1, "kinetic_energy_and_motion": "O 42%, F 32%"}, {"frequency_cm-1": 276, "symmetry": "B", "allowed_in": "Raman and infrared", "gruneisen_parameter": 1.56, "slope_cm-1_per_GPa": 4.7, "kinetic_energy_and_motion": "O 57%, Si 36%; shifts SiO₄ groups"}, {"frequency_cm-1": 348, "symmetry": "B", "allowed_in": "Raman and infrared", "gruneisen_parameter": 0.63, "slope_cm-1_per_GPa": 2.4, "kinetic_energy_and_motion": "O 98%; bends SiO₄ groups"}, {"frequency_cm-1": 356, "symmetry": "A", "allowed_in": "Raman", "gruneisen_parameter": 0.65, "slope_cm-1_per_GPa": 2.5, "kinetic_energy_and_motion": "O 99%; bends SiO₄ groups"}, {"frequency_cm-1": 360, "symmetry": "E", "allowed_in": "Raman and infrared", "gruneisen_parameter": 0.53, "slope_cm-1_per_GPa": 2.1, "kinetic_energy_and_motion": "O 99%; bends SiO₄ groups"}, {"frequency_cm-1": 387, "symmetry": "A", "allowed_in": "Raman", "gruneisen_parameter": 0.58, "slope_cm-1_per_GPa": 2.5, "kinetic_energy_and_motion": "O 97%; bends SiO₄ groups"}, {"frequency_cm-1": 393, "symmetry": "B", "allowed_in": "Raman and infrared", "gruneisen_parameter": 0.71, "slope_cm-1_per_GPa": 3.0, "kinetic_energy_and_motion": "O 98%; bends SiO₄ groups"}, {"frequency_cm-1": 426, "symmetry": "E", "allowed_in": "Raman and infrared", "gruneisen_parameter": 0.59, "slope_cm-1_per_GPa": 2.7, "kinetic_energy_and_motion": "O 91%; bends SiO₄ groups"}, {"frequency_cm-1": 483, "symmetry": "B", "allowed_in": "Raman and infrared", "gruneisen_parameter": 0.46, "slope_cm-1_per_GPa": 2.4, "kinetic_energy_and_motion": "O 71%, Si 28%; bends SiO₄ groups"}, {"frequency_cm-1": 488, "symmetry": "A", "allowed_in": "Raman", "gruneisen_parameter": 0.43, "slope_cm-1_per_GPa": 2.3, "kinetic_energy_and_motion": "O 72%, Si 28%; bends SiO₄ groups"}, {"frequency_cm-1": 493, "symmetry": "E", "allowed_in": "Raman and infrared", "gruneisen_parameter": 0.39, "slope_cm-1_per_GPa": 2.1, "kinetic_energy_and_motion": "O 74%, Si 26%; bends SiO₄ groups"}, {"frequency_cm-1": 501, "symmetry": "B", "allowed_in": "Raman and infrared", "gruneisen_parameter": 0.25, "slope_cm-1_per_GPa": 1.4, "kinetic_energy_and_motion": "O 69%, Si 30%; bends SiO₄ groups"}, {"frequency_cm-1": 507, "symmetry": "A", "allowed_in": "Raman", "gruneisen_parameter": 0.28, "slope_cm-1_per_GPa": 1.5, "kinetic_energy_and_motion": "O 78%, Si 21%; bends SiO₄ groups"}, {"frequency_cm-1": 512, "symmetry": "E", "allowed_in": "Raman and infrared", "gruneisen_parameter": 0.26, "slope_cm-1_per_GPa": 1.5, "kinetic_energy_and_motion": "O 73%, Si 26%; bends SiO₄ groups"}, {"frequency_cm-1": 531, "symmetry": "A", "allowed_in": "Raman", "gruneisen_parameter": 0.35, "slope_cm-1_per_GPa": 2.0, "kinetic_energy_and_motion": "O 75%, Si 24%; bends SiO₄ groups"}, {"frequency_cm-1": 531, "symmetry": "E", "allowed_in": "Raman and infrared", "gruneisen_parameter": 0.38, "slope_cm-1_per_GPa": 2.2, "kinetic_energy_and_motion": "O 83%, Si 15%; bends SiO₄ groups"}, {"frequency_cm-1": 546, "symmetry": "B", "allowed_in": "Raman and infrared", "gruneisen_parameter": 0.49, "slope_cm-1_per_GPa": 2.9, "kinetic_energy_and_motion": "O 88%; bends SiO₄ groups"}, {"frequency_cm-1": 839, "symmetry": "A", "allowed_in": "Raman", "gruneisen_parameter": 0.59, "slope_cm-1_per_GPa": 5.4, "kinetic_energy_and_motion": "O 99%; stretches Si–O symmetrically"}, {"frequency_cm-1": 839, "symmetry": "E", "allowed_in": "Raman and infrared", "gruneisen_parameter": 0.64, "slope_cm-1_per_GPa": 5.8, "kinetic_energy_and_motion": "O 96%; stretches Si–O symmetrically"}, {"frequency_cm-1": 840, "symmetry": "B", "allowed_in": "Raman and infrared", "gruneisen_parameter": 0.59, "slope_cm-1_per_GPa": 5.3, "kinetic_energy_and_motion": "O 97%; stretches Si–O symmetrically"}, {"frequency_cm-1": 876, "symmetry": "E", "allowed_in": "Raman and infrared", "gruneisen_parameter": 0.87, "slope_cm-1_per_GPa": 8.2, "kinetic_energy_and_motion": "O 56%, Si 44%; stretches Si–O antisymmetrically"}, {"frequency_cm-1": 876, "symmetry": "A", "allowed_in": "Raman", "gruneisen_parameter": 0.86, "slope_cm-1_per_GPa": 8.2, "kinetic_energy_and_motion": "O 55%, Si 45%; stretches Si–O antisymmetrically"}, {"frequency_cm-1": 879, "symmetry": "B", "allowed_in": "Raman and infrared", "gruneisen_parameter": 0.82, "slope_cm-1_per_GPa": 7.8, "kinetic_energy_and_motion": "O 55%, Si 45%; stretches Si–O antisymmetrically"}, {"frequency_cm-1": 896, "symmetry": "B", "allowed_in": "Raman and infrared", "gruneisen_parameter": 0.55, "slope_cm-1_per_GPa": 5.3, "kinetic_energy_and_motion": "O 56%, Si 44%; stretches Si–O antisymmetrically"}, {"frequency_cm-1": 897, "symmetry": "A", "allowed_in": "Raman", "gruneisen_parameter": 0.47, "slope_cm-1_per_GPa": 4.6, "kinetic_energy_and_motion": "O 55%, Si 45%; stretches Si–O antisymmetrically"}, {"frequency_cm-1": 901, "symmetry": "E", "allowed_in": "Raman and infrared", "gruneisen_parameter": 0.49, "slope_cm-1_per_GPa": 4.8, "kinetic_energy_and_motion": "O 58%, Si 42%; stretches Si–O antisymmetrically"}, {"frequency_cm-1": 927, "symmetry": "A", "allowed_in": "Raman", "gruneisen_parameter": 0.69, "slope_cm-1_per_GPa": 6.9, "kinetic_energy_and_motion": "O 55%, Si 44%; stretches Si–O antisymmetrically"}, {"frequency_cm-1": 928, "symmetry": "E", "allowed_in": "Raman and infrared", "gruneisen_parameter": 0.63, "slope_cm-1_per_GPa": 6.3, "kinetic_energy_and_motion": "O 55%, Si 44%; stretches Si–O antisymmetrically"}, {"frequency_cm-1": 939, "symmetry": "B", "allowed_in": "Raman and infrared", "gruneisen_parameter": 0.68, "slope_cm-1_per_GPa": 7.0, "kinetic_energy_and_motion": "O 56%, Si 44%; stretches Si–O antisymmetrically"}], "bulk_modulus_GPa": 92, "percent_change_of_axes_for_1_percent_of_volume": {"a": 0.33, "c": 0.34}}, "ground_state": {"method": "r²SCAN", "program": "dft", "energy_above_hull_meV_per_atom": 0, "magnetic_order": "none"}, "notes_on_the_results": {"notes": ["A separate calculation of its harmonic spectrum, by frozen waves, found no imaginary mode at its own wavevectors."]}, "run_times": {"this_property": ["r²SCAN relaxation in a fixed cell, 5 runs (30 atoms, 81 k-points): from 14 s (2 steps) to 45 s (6 steps) on 16 vCPUs, summing to 2.1 min.", "r²SCAN DFPT Γ-point phonons with their ground state, 3 runs (30 atoms, 24 k-points): 69 s to 2.0 min each on 16 vCPUs (Intel Xeon), summing to 5.1 min.", "Together these used 1.9 vCPU-hours."]}}